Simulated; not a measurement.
{"formula": "PmF3", "space_group": "I4/mmm", "property": "orbital make-up of the electronic states", "method": {"name": "r²SCAN, with Löwdin's projections of the states", "program": "our DFT code", "known_error": "In our tests on 61 crystals, our DFT code and VASP agreed within 0.05 eV on a centre and 1 point on a share nine times in ten, but another choice of orbitals often changes a share by 10 to 60% of itself, and typically moves a centre by 0.1 eV, or by 0.3 for an early metal's d and 0.7 for a metal's p."}, "notes": ["Our DFT code projects the states on free atoms' orbitals, made orthogonal by Löwdin's method, and our own script averages over energy, so counts and shares are approximate.", "A shell's centre is the mean energy of the middle 80% of its filled states, over all its element's atoms, and its marks are the means around their 10% and 90% points. Its count includes its share of the bonds, so a formally empty shell has one too.", "What a shell has below the lowest energy that is counted, as in the 2s bands of N, O and F, is left out, so its count can be short.", "Energies are from the valence-band top, and states are counted down to −12 eV. A shell may have gaps between its marks, so its centre is a mean and needn't be a level. Weight in a distant band can pull a mark far out, and the centre too.", "The shares of the highest filled and the lowest empty state are means over any states that are degenerate with them. Those within 0.3 eV can differ, since a flatter band nearby can outweigh that state.", "The rest of the states lies in shells that aren't named, such as most elements' outer s, or in no orbital, as between the atoms. Most metals' empty p shells aren't projected on, so their neighbours' counts and shares take in part of that weight.", "The d shell of Pm is wide enough to take in part of the neighbours' states, so its weight in the filled states can be too high.", "The remaining notes are on the crystal's structure and ground state.", "Pm is calculated as trivalent, with its 4f electrons held in the core, so their moment and levels are left out. Its PAW file is pslibrary's, regenerated with an added f projector that was set by agreement with VASP.", "The gap in r²SCAN is usually too narrow, but the 4f levels that are left out, above all Pr's and Tb's, can really lie inside a wide gap, and make the real one narrower still."], "caution": "The crystal's structure or ground state is in some doubt; see the notes after the results.", "structure": {"cell": {"a": 3.724, "c": 6.511}, "sites": [["Pm", "2a", 0, 0, 0], ["F", "2b", 0, 0, 0.5], ["F", "4d", 0, 0.5, 0.25]], "relaxed_in": "r²SCAN", "starting_structure": "a calculated one from the Materials Project"}, "values": {"filled_shells": {"Pm 5d": {"electrons_per_atom": 0.9, "centre_eV": -3.04, "lower_mark_eV": -4.0, "upper_mark_eV": -1.0}, "F 2p": {"electrons_per_atom": 5.6, "centre_eV": -2.06, "lower_mark_eV": -3.8, "upper_mark_eV": -0.3}}, "shares_within_0.3_eV_of_the_valence_band_top_percent": {"F 2p": 99, "Pm 5d": 1, "the rest": 1}, "shares_within_0.3_eV_of_the_conduction_band_bottom_percent": {"Pm 5d": 90, "F 2p": 1, "the rest": 9}, "shares_of_the_highest_filled_state_percent": {"F 2p": 99, "the rest": 1}, "shares_of_the_lowest_empty_state_percent": {"Pm 5d": 91, "the rest": 9}}, "ground_state": {"method": "r²SCAN", "program": "our DFT code", "energy_above_hull_meV_per_atom": 186, "magnetic_order_without_4f_moments": "none"}, "notes_on_the_results": {"notes": ["The remaining notes are on the crystal's structure and ground state.", "The crystal lies 186 meV per atom above another structure of this formula, one built by analogy with a form of SmF₃, in space group Pnma."]}, "run_times": {"this_property": ["Our DFT code, r²SCAN single point with density of states (4 atoms, 8×8×8 k-mesh, 17×17×17 k-mesh for the density of states): 10 s on 4 vCPUs (Intel Xeon)."]}}